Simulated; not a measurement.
{"formula": "ScPSe4", "space_group": "C2/m", "property": "band gap under pressure", "method": {"name": "r²SCAN+rVV10, from cells of slightly less and more volume with the shape and atoms relaxed, at 0 K", "program": "dft", "known_error": "In our tests of r²SCAN on nine mostly stiff crystals without moments, the gap's dE/d ln V was on average 1.0 eV from the measured one and its dE/dP 7 meV per GPa, though a soft crystal's error per GPa can be many times that."}, "notes": ["Its molecules, chains or layers are only weakly bound to one another, so the modulus, and any slope per GPa, is rough."], "caution": "Some of these results are doubtful; see the notes after them.", "structure": {"cell": {"a": 11.754, "b": 7.956, "c": 6.62, "beta": 91.26}, "sites": [["Sc", "4g", 0, 0.2467, 0], ["P", "4i", 0.1996, 0, 0.8262], ["Se", "4i", 0.1424, 0, 0.1448], ["Se", "4i", 0.3922, 0, 0.785], ["Se", "8j", 0.1308, 0.2254, 0.6799]], "relaxed_in": "r²SCAN+rVV10", "starting_structure": "a calculated one from the Open Quantum Materials Database"}, "values": {"gap_slope_with_pressure_meV_per_GPa": -16.6, "gap_slope_with_log_volume_eV": 0.35, "least_direct_gap_slope_with_log_volume_eV": 0.65, "hydrostatic_bulk_modulus_GPa": 21.0}, "ground_state": {"method": "r²SCAN+rVV10", "program": "dft", "energy_above_hull_meV_per_atom": 0, "band_gap_eV": 0.98, "magnetic_order": "none"}, "notes_on_the_results": {"notes": ["With 2% less and more volume (steps of 0.02 in ln V), and the shape and atoms relaxed, the pressure changes by +0.47 and −0.37 GPa, which is a bulk modulus of 21.0 GPa. Each 1% of volume changes a by 0.07%, b by 0.24% and c by 0.69%, and the angles too.", "The r²SCAN+rVV10 gap changes by −4 meV when squeezed and by +10 meV when stretched, so dE/d ln V is 0.35 eV and dE/dP is −16.6 meV per GPa. The two sides differ, so that slope is rough.", "The least direct gap changes by −11 meV when squeezed and by +15 meV when stretched, so its dE/d ln V is 0.65 eV and its dE/dP is −30.9 meV per GPa.", "A slope of under 1 eV in the volume is within the method's error, so even its sign is unsure.", "The remaining notes are on the crystal's structure and ground state.", "At its size, the gap in r²SCAN+rVV10 is typically 20 to 40% too narrow, by our tests, and can be under half the real one."]}, "run_times": {"this_property": ["r²SCAN+rVV10 relaxation in a fixed cell, 9 runs (12 atoms, 144 k-points): from 10 s (3 steps) to 71 s (7 steps) on 16 vCPUs, summing to 5.1 min.", "r²SCAN+rVV10 single point with band energies, 3 runs (12 atoms, 30 k-points, bands at 52 k-points): 10 to 15 s each on 16 vCPUs (Intel Xeon), summing to 39 s.", "Together these used 91 vCPU-minutes."]}}